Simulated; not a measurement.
{"fragment": "cyclo[CH(SiH3)CHCHCHCH]", "formula": "SiC5H8", "face": "tetragonal MoSi₂(110)", "about": "Part of a network of reactions for the thermal atomic layer deposition of MoSi2 on itself. The slab was cut from the crystal at rev-vdW-DF2's lattice (a = 3.215, c = 7.867 Å), and is 6.8 Å thick, with its lowest 50% of atoms held and Mo and Si outermost. In rev-vdW-DF2 its surface energy is 8% above that of the lowest face that was tried, (112), at chemical potentials midway between those of the film's equilibria with its two neighbouring solids. In rev-vdW-DF2's tests of this slab with Cl, CO and an adatom, a finer k-mesh than the energies' moved an energy of adsorption by up to 0.005 eV (0.2%), a wider cell (where the site was the same) by 0.007 eV (0.3%), and more held layers by 0.04 eV (2.1%), where the percentages are of those energies' mean size. The film is taken to be this form of the crystal, though it may grow in another, or be amorphous.", "method": "Plane-wave PAW DFT. rev-vdW-DF2 made the structures and vibrations, from starts that learned potentials proposed, and r²SCAN+rVV10, optB88-vdW and RPBE are single points on those structures. optB88-vdW is close kin to rev-vdW-DF2, so their agreement shows little, and RPBE has no dispersion, so it binds large fragments too weakly. A star marks what is adsorbed. Each fragment is alone in its cell on a clean face, where a film that grows is crowded and rough. Energies are electronic, with no zero-point energy unless they say so. The slab is Mo28Si56, with its lowest 42 atoms held, in a cell of 1.25 nm² by 25 Å, with a dipole correction. Its k-mesh is 2×2 shifted for structures and 3×3 for energies, which are extrapolated from a Gaussian smearing of 0.2 eV. Each energy had a search for lower electronic states. rev-vdW-DF2's also tested for a magnet, and the other methods have spin only where it found one. Free molecules and solids were relaxed in rev-vdW-DF2 too, in cells and meshes of their own, and each method has one cutoff for them and the slab. Atoms count as bonded within 1.22 times the sum of their covalent radii plus 0.1 Å, and hollows of different stacking aren't told apart. Wavenumbers are with the slab held still, so by the reduced mass the stretch of a bond to one of its atoms is too low, by up to about half where that atom is much the lighter.", "search": "The learned potential PET-MAD relaxed 112 starts, which were made by bringing the free molecule down onto the face, and as that could put its centre on the slab, 72 more that were docked. It then tried 96 changes to the lowest. Another learned potential relaxed 144 more starts. DFT relaxed 3 of the proposed structures.", "known_errors": ["Against 9 binding energies of H, O and small molecules on Ru, Rh and Ir, derived from measurements, the mean absolute error was 0.33 eV (29% of the mean size) in rev-vdW-DF2, 0.49 (43%) in r²SCAN+rVV10, 0.33 (29%) in optB88-vdW and 0.29 (25%) in RPBE. In rev-vdW-DF2, all of them were too strong. RPBE's error is mostly that of NH₃ and two alkanes, which it binds too weakly or not at all. In rev-vdW-DF2, 7 differences between them of over 0.2 eV (0.61 on average) were 25% off, and 100% had the right sign. So rev-vdW-DF2 missed our pass mark (0.2 eV and 25%, with differences under 50% off and 85% right in sign). Trends between faces are barely tested. No measured case had a halogen, a precursor or a large ligand, or was on Mo or a compound.", "A random 75 early fragments were searched again, about three times as hard and from another seed. In rev-vdW-DF2 that found a state over 0.1 eV lower (3% of a mean formation energy) in 6 of them, by at most 0.8 eV. The larger ones among them had had about 50 to 65 starts on PET-MAD, where later ones have 112."], "first_starts_that_became_something_else_on_PET-MAD": {"cyclo[CH(SiH2)CHCHCHCH]* + H*": 3}, "adsorption_energy_eV": {"reaction": "cyclo[CH(SiH3)CHCHCHCH](g) → cyclo[CH(SiH3)CHCHCHCH]*", "rev-vdW-DF2": -2.46, "r²SCAN+rVV10": -2.6, "optB88-vdW": -2.24, "RPBE": -0.74, "range": "1.86 eV, 93% of their mean size (0.36 eV without RPBE)", "signs": "agree"}, "formation_energy_eV": {"reaction": "SiH4(g) + 5 CH4(g) → cyclo[CH(SiH3)CHCHCHCH]* + 8 H2(g)", "rev-vdW-DF2": 3.53, "r²SCAN+rVV10": 4.16, "optB88-vdW": 3.72, "RPBE": 5.94, "range": "2.41 eV, 56% of their mean size (0.63 eV without RPBE)", "signs": "agree"}, "desorption": {"about": "Whole, by detailed balance with an ideal gas, assuming that every collision sticks with no barrier, on 15 sites a nm². It may react sooner. The adsorbate's atoms vibrate harmonically on a rigid slab, with imaginary modes and those under 50 cm⁻¹ raised to that, which understates the entropy of what is loosely bound.", "°C": [200, 300, 400], "rev-vdW-DF2_zero_point_change_on_adsorbing_eV": -0.03, "free_energy_of_adsorption_at_10_Pa_eV": {"rev-vdW-DF2": [-0.99, -0.67, -0.36], "r²SCAN+rVV10": [-1.13, -0.81, -0.5], "optB88-vdW": [-0.77, -0.45, -0.14]}, "log10_rate_constant_per_s": {"rev-vdW-DF2": [-6.6, -2.0, 1.2], "r²SCAN+rVV10": [-8.1, -3.3, 0.1], "optB88-vdW": [-4.3, -0.1, 2.8], "range": [3.8, 3.2, 2.7]}, "unbound_at_this_structure_or_too_weakly_bound_for_a_rate_in": ["RPBE"]}, "in_rev-vdW-DF2": {"bonded": "Si to 1 Mo; H to 1 Mo; C to 1 Si (×2); C to 1 Mo (×2)", "bonds_to_the_slab_Å": {"Si1–Mo(s)": [2.63], "H3–Mo(s)": [1.77], "C7–Si(s)": [1.99], "C9–Si(s)": [1.92], "C11–Mo(s)": [2.32], "C13–Mo(s)": [2.45]}, "own_bonds_Å": {"Si1–H2": 1.5, "Si1–H3": 1.77, "Si1–H4": 1.5, "Si1–C5": 1.92, "C5–C7": 1.54, "C7–C9": 1.53, "C9–C11": 1.51, "C5–C13": 1.52, "C11–C13": 1.42}, "bader_charge_e": -1.63, "bader_charges_e": {"Si1": 2.15, "C5": -0.58, "C7": -0.58, "C9": -0.58, "C11": -0.2, "C13": -0.17}, "work_function_eV": {"clean": 4.45, "with_it": 4.3}, "d_band_centre_of_the_bonded_atoms_when_clean_eV": -0.11, "largest_move_of_a_slab_atom_Å": 0.24, "wavenumbers_cm-1": "94 163 165 221 239 252 378 396 411 434 497 581 623 726 733 754 770 822 870 885 891 903 920 945 970 993 1019 1050 1097 1122 1176 1184 1267 1331 1681 2081 2098 2817 2826 2903 3046 3071", "structure_Å": "Si1 0.00 0.00 2.48; H2 0.87 1.00 3.20; H3 1.34 -0.66 1.53; H4 -0.02 -1.23 3.35; C5 -1.81 0.62 2.67; H6 -1.99 0.47 3.76; C7 -2.81 -0.21 1.85; H8 -2.91 -1.26 2.22; C9 -4.12 0.57 1.87; H10 -4.85 0.20 2.62; C11 -3.67 2.00 2.08; H12 -4.36 2.76 2.47; C13 -2.28 2.02 2.33; H14 -1.79 2.88 2.80; Mo(s) 0.55 -0.47 -0.04; Si(s) -2.00 -0.03 0.04; Si(s) -4.79 0.46 0.08; Mo(s) -2.82 2.63 0.02"}, "doubts": ["Some of these results are doubtful; see the notes after them."], "notes_on_the_results": {"doubts": ["In DFT 2 of its 3 starts didn't stay whole, and the lowest of those became cyclo[CH(SiH2)CHCHCHCH]* + H*, so this minimum may be a high and short-lived one, whose energy is no guide to how strongly the face binds it."]}, "run_times": ["a search for a fragment's poses with the learned potential PET-MAD (98 atoms): 1,475 s on 16 vCPUs (AMD EPYC).", "relaxations with a learned potential, and not DFT (98 atoms): 38 s on one shared H100.", "rev-vdW-DF2 relaxation of a slab, 4 runs (84 to 98 atoms): 23 to 257 s each on 16 vCPUs (AMD EPYC).", "rev-vdW-DF2 single point on a slab, with a search for lower electronic states, 3 runs (84 to 98 atoms): 23 to 313 s each on 16 vCPUs (AMD EPYC).", "r²SCAN+rVV10 single point on a slab, with a search for lower electronic states, 2 runs (84 to 98 atoms): 89 to 139 s each on 16 vCPUs (AMD EPYC).", "optB88-vdW single point on a slab, with a search for lower electronic states, 2 runs (84 to 98 atoms): 34 to 95 s each on 16 vCPUs (AMD EPYC, Intel Xeon).", "RPBE single point on a slab, with a search for lower electronic states, 2 runs (84 to 98 atoms): 37 to 71 s each on 16 vCPUs (AMD EPYC, Intel Xeon).", "rev-vdW-DF2 force constants of an adsorbate by finite differences in the DFT code, 3 runs (98 atoms): 279 to 1,052 s each on 16 vCPUs (AMD EPYC, Intel Xeon)."]}